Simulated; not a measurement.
{"formula": "TiNi7", "space_group": "P-6m2", "property": "magnetocrystalline anisotropy and orbital moments", "method": {"name": "r²SCAN with spin–orbit coupling, in the projected form, by second variation, summed by tetrahedra, without the spins' canting", "program": "dft", "known_error": "On 20 ferromagnetic metals in our tests, given their measured structures and orders, it had the measured easy direction for 16 and the anisotropy constant within a factor of two for 10, but another order can reverse its sign. r²SCAN has no unique form for spins that can tilt. On 60 random magnets with small cells, in the DFT code but with smearing, older PAW data and coarser k-meshes, the spin–orbit part in its multicollinear form, which we trust less, differed from the projected form's by a median of 21%, and had the other sign for 6."}, "notes": ["The anisotropy is for 0 K, and includes the dipolar energy. We haven't tested the orbital moments against measurements.", "An element's sites are numbered as they come in the structure.", "The remaining notes are on the crystal's structure and ground state.", "r²SCAN can give a metal moments that are too large, or that the real one lacks, and can choose the wrong order."], "caution": "Some of these results are doubtful; see the notes after them.", "structure": {"cell": {"a": 4.994, "c": 4.061}, "sites": [["Ti", "1a", 0, 0, 0], ["Ni", "1d", "1/3", "2/3", 0.5], ["Ni", "3j", 0.4985, 0.5015, 0], ["Ni", "3k", 0.8283, 0.1717, 0.5]], "relaxed_in": "r²SCAN", "starting_structure": "a calculated one from the Alexandria database"}, "values": {"anisotropy_constant_MJ_per_m3": 0.072, "anisotropy_energy_meV_per_magnetic_atom": 0.0099, "easy_axis": "c", "direction_is_clear_of_the_k_point_error": false, "spin_magnetisation_T": 0.33, "orbital_moments_μB": {"spins along c": {"Ti": -0.006, "Ni1": 0.074, "Ni2": 0.023, "Ni3": 0.028}, "spins along a": {"Ti": -0.007, "Ni1": 0.066, "Ni2": 0.026, "Ni3": 0.023}}}, "ground_state": {"method": "r²SCAN", "program": "dft", "energy_above_hull_meV_per_atom": 87, "magnetic_order": "ferromagnetic"}, "notes_on_the_results": {"notes": ["Spin–orbit coupling is added to the collinear state by second variation. In r²SCAN the spin moments within atomic spheres are Ti −0.21, Ni1 0.73, Ni2 0.38, Ni3 0.40 μB. The magnetic atoms are taken to be those of Ni1 and Ni3.", "The easy axis comes out as c. Spins at right angles to it, along a, cost 0.0099 meV per magnetic atom more, so K = 0.072 MJ/m³, to within about 0.078 from the k-points and how they are summed. K is too near its error, so which direction is easier isn't settled.", "In meV per magnetic atom, the energy along a less that along c is made of +0.0312 from spin–orbit coupling in second variation with smearing, −0.0213 from removing the smearing and +0.0000 from the dipolar fields between the atoms (without a sample's shape). Half the change in each element's spin–orbit energy is Ti −0.0012, Ni +0.0312. That splits what two elements cause together equally between them, and would add up to the first part if second order were exact. The shares leave out what removing the smearing adds, so they are at best a rough guide to which element causes the anisotropy.", "Orbital moments are means over a site's atoms, projected on orthogonalised (Löwdin) atomic orbitals, in second variation, and positive where parallel to the atom's spin.", "The anisotropy field 2|K|/M would be 0.55 T and the hardness 0.91, but no field, magnetic hardness or energy product is given as a value, since K's sign isn't settled.", "The dipolar part is summed over the spin density of the run without spin–orbit coupling. It leaves out each atom's field on itself, taking an atom to be all the points that lie nearest to it.", "In its projected form, r²SCAN sees the spin density only along the direction that is being tested, so a tilt of the spins away from that direction has no exchange field. Symmetry lets the spins cant when they lie along some of these directions. The projected form leaves out the energy of that canting, which can exceed the whole anisotropy, and reverse its sign.", "The finest k-mesh has 15,552 points. The directions' energies are summed on it by tetrahedra, which have no smearing but converge more slowly with the k-mesh. The density, the spin and orbital moments and the elements' shares have a Gaussian smearing of 0.1 eV. The PAW data and the cutoff, of 528 eV, are the defaults of the DFT code."]}, "run_times": {"this_property": ["r²SCAN single point (8 atoms, 576 k-points, spin-polarised): 29 s on 4 vCPUs (Intel Xeon).", "NumPy and SciPy, dipolar sum over the spin density: 4 s on 4 vCPUs (Intel Xeon).", "r²SCAN single point with force-theorem magnetic anisotropy, continued from the converged state, 2 runs (8 atoms, 576 k-points, spin-polarised): 3.0 min (4,608-point k-mesh for the non-self-consistent bands) and 7.3 min (15,552-point k-mesh for the non-self-consistent bands) on 4 vCPUs (Intel Xeon).", "Together these used 44 vCPU-minutes."]}}